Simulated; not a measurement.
{"formula": "LuBiO3", "space_group": "C2/c", "property": "point defect", "of": {"defect": "Pb on Bi's site"}, "method": {"name": "HSE06 supercell at one k-point, with the atoms held where r²SCAN left them after a search in PBEsol, and corrected for its size", "program": "VASP 6.6.1, with our DFT code for the band gap and the permittivities, and pydefect 0.10.1 for the correction"}, "notes": ["Spin–orbit coupling is left out, and could move a level in the 6p shell of Pb by half an eV or more, though hardly one in its 6s shell.", "Only the nearest neighbours are listed, so longer bonds may be left out.", "In such a compound of Bi, HSE06's gap may be too wide as well as too narrow, and the levels' depths err with it.", "The remaining notes are on the crystal's structure and ground state.", "With spin–orbit coupling a gap in r²SCAN is usually too narrow, so it needn't be nearer the real one than the gap without."], "structure": {"cell": {"a": 10.25, "b": 6.096, "c": 10.459, "beta": 108.45}, "sites": [["Lu", "4c", 0.25, 0.25, 0], ["Lu", "4e", 0, 0.2497, 0.25], ["Bi", "8f", 0.1362, 0.1689, 0.6347], ["O", "8f", 0.0774, 0.1713, 0.0792], ["O", "8f", 0.1489, 0.0356, 0.8274], ["O", "8f", 0.1673, 0.4593, 0.368]], "relaxed_in": "r²SCAN", "starting_structure": "a calculated one from the Alexandria database"}, "values": {"host_band_gap_eV": 4.1, "stable_charges": [1, -1], "transition_levels": [{"charges": "+1/-1", "above_valence_band_eV": 1.29, "below_conduction_band_eV": 2.81}]}, "ground_state": {"method": "r²SCAN", "program": "our DFT code", "energy_above_hull_meV_per_atom": 31, "magnetic_order": "none"}, "notes_on_the_results": {"notes": ["Charges from +1 to −1 were calculated, in a supercell of 60 atoms whose images lie 10.3 Å apart. There, at one mean-value k-point, away from Γ, VASP relaxed ten defect structures with PBEsol, and then, with r²SCAN, the best at each charge that the defect held. A relaxation stops, often at its first step in the second functional, once it is predicted to gain under 4 meV more in the first or 8 meV in the second, and that gain is counted. One that runs out of steps may have up to 50 meV left. The size correction (after Kumagai and Oba) uses a static permittivity of 14 to 41 by axis. Of two sites it is on the one that is lowest at a charge of −1, by 0.00 eV in PBEsol. Its other charges were started only there, and on another site its levels may differ.", "VASP then ran HSE06 on four of the defect's structures and on the perfect cell, with the atoms held. Those are the states that were stable in r²SCAN or might become so, and the hybrid hasn't tested any other charge. The valence-band top is the perfect cell's highest level, moved by r²SCAN's step from its k-point to the true top, and the gap of 4.1 eV is HSE06's by our DFT code. These values leave out spin–orbit coupling, which narrows the ground state's gap by 0.31 eV.", "As the Fermi level rises through the gap, the defect's charge goes from +1 to −1. (+1/−1) lies 1.29 eV above the valence-band top and 2.81 eV below the conduction-band bottom. It takes more than one electron at once (negative U), and there the charge 0 lies 0.11 eV higher.", "Counting from the valence-band top, the study from r²SCAN's energies, in the same gap, has (+1/−1) at 1.26 eV.", "At a charge of −1, it has 4 O at 2.29 to 2.67 Å, where Bi had 4 O at 2.14 to 2.59 Å. At a charge of +1, it has 5 O at 2.14 to 2.29 Å, where Bi had 4 O at 2.14 to 2.59 Å, and 3 O atoms have moved 0.6 to 0.7 Å off their sites.", "The remaining notes are on the crystal's structure and ground state.", "The crystal's relaxation began in space group Cc with 20 atoms in the primitive cell, and ended within 0.03 Å of the higher symmetry of space group C2/c.", "Without spin–orbit coupling, a wide gap in r²SCAN of an oxide of Bi is typically within about 10% of the measured edge of absorption."], "on_the_method": {"known_error": "Only two deep acceptors' levels were checked, which were 0.06 and 0.13 eV deeper than measured."}}, "run_times": {"this_property": ["Our DFT code, r²SCAN single point (20 atoms, 32 k-points): 19 s on 4 vCPUs (Intel Xeon).", "Our DFT code, r²SCAN single point (20 atoms, 120 k-points): 14 s on 16 vCPUs (AMD EPYC).", "Our DFT code, HSE06 single point with band energies (20 atoms, 18 k-points, bands at 4 k-points): 99 s on 16 vCPUs (AMD EPYC).", "Our DFT code, r²SCAN single point with band energies (20 atoms, 64 k-points, bands at 4 k-points): 33 s on 4 vCPUs (Intel Xeon).", "Our DFT code, r²SCAN DFPT Γ-point phonons, permittivity and Born charges with their ground state (20 atoms, 32 k-points, further k-points of its own for the field's response): 71 s on 16 vCPUs (AMD EPYC).", "Our DFT code, r²SCAN DFPT Γ-point phonons with their ground state (20 atoms, 108 k-points): 2.6 min on 16 vCPUs (AMD EPYC).", "pydefect, finite-size charge corrections, 20 runs: 2 to 3 s each on 4 vCPUs, summing to 44 s.", "Its runs, timed or not, include those on the perfect crystal, and the semilocal search for the defect's structures."]}}